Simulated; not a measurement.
{"formula": "C21H14BrNO", "space_group": "P-1", "property": "refractive index and optical absorption", "method": {"name": "r²SCAN+rVV10 by independent particles, moved to HSE06's gap, without excitons, local fields, phonons or spin–orbit coupling", "program": "dft", "known_error": "In our tests on three crystals of molecules or rare-gas atoms the refractive index was 6 to 9% too high, partly because their relaxed cells are denser than the measured ones."}, "notes": ["Local fields, which are strong in a molecule or a molecular ion, would lower the index most along its bonds, and can halve the birefringence, though they hardly changed a carbonate's.", "The onsets rest on HSE06's gap, which is too narrow in such crystals, and leave out excitons, which lower a real edge and so take back much of that error, or reverse it. In our two tests, that gap lay 0.3 and 0.4 eV above the measured edge of absorption.", "Coordinates of k are in the reciprocal axes of the conventional cell."], "caution": "Some of these results are doubtful; see the notes after them.", "structure": {"cell": {"a": 7.223, "b": 9.257, "c": 12.693, "alpha": 95.81, "beta": 98.66, "gamma": 112.07}, "sites": [["C", "2i", 0.0021, 0.3946, 0.2929], ["C", "2i", 0.0165, 0.1316, 0.3757], ["C", "2i", 0.0637, 0.8835, 0.733], ["C", "2i", 0.071, 0.7519, 0.7759], ["C", "2i", 0.0858, 0.4113, 0.4013], ["C", "2i", 0.0914, 0.2788, 0.4415], ["C", "2i", 0.1539, 0.7647, 0.8899], ["C", "2i", 0.204, 0.8885, 0.9711], ["C", "2i", 0.2172, 0.3564, 0.9281], ["C", "2i", 0.2466, 0.6132, 0.0122], ["C", "2i", 0.2619, 0.4704, 0.019], ["C", "2i", 0.2817, 0.8779, 0.079], ["C", "2i", 0.298, 0.7388, 0.0996], ["C", "2i", 0.318, 0.8183, 0.295], ["C", "2i", 0.349, 0.0121, 0.1679], ["C", "2i", 0.3769, 0.7224, 0.2119], ["C", "2i", 0.376, 0.985, 0.2754], ["C", "2i", 0.396, 0.1673, 0.1493], ["C", "2i", 0.4493, 0.112, 0.3601], ["C", "2i", 0.4715, 0.2932, 0.2351], ["C", "2i", 0.4976, 0.2656, 0.3407], ["H", "2i", 0.0082, 0.5037, 0.7385], ["H", "2i", 0.0222, 0.0293, 0.408], ["H", "2i", 0.1196, 0.9992, 0.7831], ["H", "2i", 0.1434, 0.5254, 0.4534], ["H", "2i", 0.1802, 0.9926, 0.9528], ["H", "2i", 0.1521, 0.7652, 0.289], ["H", "2i", 0.3175, 0.5986, 0.2219], ["H", "2i", 0.3142, 0.4452, 0.0964], ["H", "2i", 0.3807, 0.1904, 0.067], ["H", "2i", 0.3898, 0.8166, 0.3768], ["H", "2i", 0.4451, 0.6361, 0.5925], ["H", "2i", 0.4567, 0.2376, 0.7754], ["H", "2i", 0.4674, 0.0898, 0.4426], ["H", "2i", 0.4835, 0.5862, 0.78], ["O", "2i", 0.1786, 0.6317, 0.9107], ["N", "2i", 0.1814, 0.2597, 0.8528], ["Br", "2i", 0.2038, 0.2976, 0.5902]], "relaxed_in": "r²SCAN+rVV10", "starting_structure": "a measured one from the Crystallography Open Database"}, "values": {"refractive_index_at_long_wavelengths": 1.99, "electronic_permittivity": 3.97, "refractive_index_at_589_nm": 2.27, "refractive_index_at_589_nm_by_polarisation": {"at 23° from a": 1.6, "at 21° from c": 2.38, "at 5° from b": 2.69}, "birefringence_at_long_wavelengths": 0.689, "birefringence_at_589_nm": 1.092, "abbe_number": null, "onset_of_direct_absorption_at_1_per_μm_eV": 2.31, "onset_above_band_gap_eV": 0.03, "onset_of_direct_absorption_at_10_per_μm_eV": 2.41, "direct_absorption_at_589_nm_per_μm": 0, "efficiency_of_an_ideal_solar_cell_0.5_μm_thick_by_direct_absorption_percent": 13.2}, "ground_state": {"method": "r²SCAN+rVV10", "program": "dft", "energy_above_hull_meV_per_atom": 256, "magnetic_order": "none"}, "notes_on_the_results": {"notes": ["Every transition is moved up by 0.58 eV, which makes the least direct gap 2.31 eV, as in HSE06. The band gap in HSE06 is 2.28 eV, and without phonons nothing is absorbed between the two.", "The transition across r²SCAN+rVV10's least direct gap, at the zone-boundary point k = (0, 0.5, −0.5), is forbidden or nearly so: its Kane energy 2|p|²/m is under 0.01 eV. The first transition at that point whose mean Kane energy is 1 eV or more lies 1.22 eV higher. But absorption is strong just above that gap, so the transition across the least direct gap doesn't describe the edge.", "Some polarisation reaches 1 per μm at 2.31 eV, but from 2.95 to 3.27 eV none does, and only at 3.56 eV do they all. The first polarisation lies at 16° from b and the last at 35° from a, 80° apart. In between, the strongest absorption falls back to 0.00 per μm, at 3.07 eV.", "Up to 9 eV, the mean ε₂, smoothed by 0.1 eV, has 5 peaks, of which the lowest in energy and the most prominent are 3.2 at 2.6 eV, 5.3 at 3.6 eV, 2.9 at 6.0 eV and 2.3 at 8.8 eV.", "The mean index rises by 0.0954 from 656 to 486 nm, for an Abbe number of 13.3, which doesn't count, since the crystal absorbs at or near those wavelengths.", "Sunlight (AM1.5G) offers 9.2 mA/cm² above the band gap of 2.28 eV, of which a film 500 nm thick on a mirror, with no reflection at its front, absorbs 7.2. With only the radiative loss of a perfect absorber with that gap, a film's efficiency would be 13.2%.", "A weaker band lies below the main absorption, and the onset at 1 per μm may be either's.", "The remaining notes are on the crystal's structure and ground state.", "In our tests on crystals of molecules, so narrow a gap in r²SCAN+rVV10 was typically 25 to 40% narrower than HSE06's, which may itself be too narrow."]}, "run_times": {"this_property": ["HSE06 single point with band energies (76 atoms, 12 k-points, bands at 7 k-points): 38 s on 32 vCPUs (AMD EPYC).", "r²SCAN+rVV10 single point with independent-particle optics (76 atoms, 24 k-points, 12-point k-mesh for the optics, 300 bands, k·p interpolation between the k-points): 54 s on 16 vCPUs (AMD EPYC).", "r²SCAN+rVV10 single point with independent-particle optics (76 atoms, 24 k-points, 1 k-point for the optics, 99 empty bands): 32 s on 16 vCPUs (AMD EPYC).", "Together these used 43 vCPU-minutes."]}}